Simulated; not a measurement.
{"formula": "FeCo6Ni5", "space_group": "Immm", "property": "relaxed structure and formation energy", "method": {"name": "r²SCAN", "program": "dft", "known_error": "On magnetic metals in our tests, it missed measured formation enthalpies by 0.08 eV per atom and volumes by 2% on average. Its competing phases and elements may have used any of our builds. Put on one zero, their energies agreed within 0.13 meV per atom in nine of ten, but about one magnetic run in fifty ended in another state."}, "notes": ["A learned potential took the relaxation's first steps, and DFT finished it. No distortion of lower symmetry was looked for, except any that an order of spins or orbitals brings, so the crystal may be unstable against one.", "The hull is built from a list of measured and predicted phases of these elements, in the same method. Most of those were relaxed by a learned potential and then loosely by DFT, which in a few left the potential's cell as it was.", "In our tests the cohesive energies of 22 transition metals missed by 0.4 eV per atom on average, and a compound carries its elements' errors in proportion.", "The states at the Fermi level are averaged over about 0.1 eV.", "A label such as Co1 counts that element's sites, in the structure's order.", "The formation energy is relative to ferromagnetic bcc Fe, ferromagnetic fcc Co (lower in r²SCAN than its usual form) and ferromagnetic fcc Ni.", "Our list of phases has no other structure of this formula, so none was compared.", "r²SCAN puts the magnetic metals Cr, Fe and Co too low in energy beside many of their compounds, so one that has been made can seem unstable, most of all where that element is among its competing phases. In our tests, the formation energies of CoSb, Co₂P, Zr₂Co, HfCo₂, FeGe, FeSi and Cr₃Si lay about 0.1 to 0.2 eV per atom above measured ones, but those of Pt's alloys with Cr or Fe (CrPt₃, FePt, FePt₃ and Fe₃Pt) lay about as far below.", "r²SCAN can give a metal moments that are too large, or that the real one lacks, and can choose the wrong order."], "structure": {"cell": {"a": 3.383, "b": 7.227, "c": 10.562}, "sites": [["Fe", "2a", 0, 0, 0], ["Co", "4h", 0, 0.2466, 0.5], ["Co", "8l", 0, 0.2513, 0.1676], ["Ni", "2d", 0.5, 0, 0.5], ["Ni", "4i", 0, 0, 0.3329], ["Ni", "4j", 0.5, 0, 0.1703]], "relaxed_in": "r²SCAN", "before_relaxation": {"source": "a calculated one from the Alexandria database", "space_group": "Immm", "cell": {"a": 3.507, "b": 7.156, "c": 10.487}, "sites": [["Fe", "2a", 0, 0, 0], ["Co", "4h", 0, 0.2491, 0.5], ["Co", "8l", 0, 0.2503, 0.1668], ["Ni", "2d", 0.5, 0, 0.5], ["Ni", "4i", 0, 0, 0.3336], ["Ni", "4j", 0.5, 0, 0.1683]]}}, "values": {"formation_energy_eV_per_atom": -0.012, "energy_above_hull_meV_per_atom": 46, "cohesive_energy_eV_per_atom": 4.7, "band_gap_eV": 0.0, "states_at_fermi_level_per_eV_per_atom": 0.85, "unenhanced_sommerfeld_coefficient_mJ_per_K2_per_mol_of_atoms": 2.0, "density_g_per_cm3": 9.04, "volume_Å3_per_atom": 10.76, "magnetic_order": "ferromagnetic", "kind_of_order_is_decided_in_this_method": true, "net_moment_μB_per_formula_unit": 17.53, "dimensions_of_bonding": 3, "is_polar": false, "nearest_neighbours_Å": {"Ni–Ni": 2.41, "Co–Co": 2.43, "Fe–Ni": 2.47}, "neighbours": {"Fe": "4 Ni at 2.47 Å and 8 Co (4 at 2.49 and 4 at 2.54 Å) [cuboctahedron]", "Co1": "4 Co at 2.45 Å, 6 Ni (2 at 2.46, 2 at 2.51 and 2 at 2.57 Å) and 2 Fe at 2.49 Å [cuboctahedron]", "Co2": "4 Co (2 at 2.43 and 2 at 2.45 Å), 7 Ni (2 at 2.47, 3 at 2.48 and 2 at 2.52 Å) and 1 Fe at 2.54 Å [cuboctahedron]", "Ni1": "4 Ni at 2.45 Å and 8 Co (4 at 2.46 and 4 at 2.52 Å) [cuboctahedron]", "Ni2": "4 Ni (2 at 2.41 and 2 at 2.45 Å) and 8 Co (4 at 2.47, 2 at 2.51 and 2 at 2.52 Å) [cuboctahedron]", "Ni3": "2 Ni at 2.41 Å, 2 Fe at 2.47 Å and 8 Co (6 at 2.48 and 2 at 2.57 Å) [cuboctahedron]"}, "shortest_distances_of_other_pairs_Å": {"Fe–Fe": 3.38}, "lowest_mixture_of_other_formulas": [{"formula": "Co3Ni", "space_group": "P6_3/mmc", "share_of_atoms": 0.667, "formation_energy_eV_per_atom": -0.021, "structure_is_from": "the Materials Project"}, {"formula": "FeNi3", "space_group": "Pm-3m", "share_of_atoms": 0.333, "formation_energy_eV_per_atom": -0.13, "structure_is_from": "the Materials Project"}], "energy_above_that_mixture_meV_per_atom": 46}, "run_times": {"relaxation_and_ground_state": ["The learned potential PET-OMat, first guess at the structure, which DFT may not use (12 atoms): 6 s on 4 vCPUs (Intel Xeon).", "r²SCAN single point, 2 runs (12 atoms): 16 s (80 k-points, spin-polarised) and 18 s (400 k-points, light settings) on 4 vCPUs.", "r²SCAN single point, 20 runs (spin-polarised): from 7 s (12 atoms, 400 k-points, light settings) to 2.1 min (24 atoms, 192 k-points, light settings) on 16 vCPUs (AMD EPYC), summing to 11 min.", "r²SCAN relaxation, 6 runs (spin-polarised): from 23 s (12 atoms, 288 k-points, 8 steps) to 4.3 min (48 atoms, 72 k-points, 7 steps) on 16 vCPUs, summing to 7.6 min.", "r²SCAN single point with band energies (12 atoms, 675 k-points, bands at 306 k-points, spin-polarised): 39 s on 16 vCPUs (AMD EPYC).", "Together these used 5.3 vCPU-hours."]}}